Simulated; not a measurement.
{"material": "amorphous Al₂Ti₂O₇ on Ge", "family": "amorphous insulators on silicon, germanium and other cubic channels", "design": {"channel": "Ge", "host": "Ti", "guest": "Al", "share": 0.5, "nitrogen": 0}, "what": "one cell of amorphous Al₂Ti₂O₇", "formula": "Al20Ti20O70", "method": "Quenched from the melt with the learned potential PET-MAD, which also gave the vibrations, and relaxed with its cell in r²SCAN (our DFT code). The gap with vibrations is from one snapshot, so its difference from the gap at rest is noisy. A gap is at Γ. It passes over one filled level for every 20 anions, and up to as many empty ones that are spread over fewer than ten atoms. The optical permittivity is from r²SCAN in VASP.", "check_against_measurements": {"summary": "This method failed its check, against internal photoemission from one group on 12 channels and photoemission from seven groups on silicon. Between channels, a change in the insulator's conduction edge over the channel's valence edge was 0.68 eV off (root mean square), where 0.5 was allowed and predicting no change gives 0.70. A change of insulator was 0.69 eV off for electrons, against 0.64, and 0.87 for holes, against 0.92. Without silica, both were about twice as far off as predicting no change. Against internal photoemission, the conduction edges of insulators other than silica lay 0.5 eV too low on silicon, on average, and 0.5 eV too high on germanium. Barriers for holes were 0.7 eV too high on average, and Al₂O₃'s and HfO₂'s on silicon 0.9 to 2.3 eV too high. Nine of the alloy channels weren't compared, SiGe among them. The channel's gap, which the barrier for electrons subtracts, is unchecked, as are the density, the permittivity and the bonds.", "properties": {}}, "caveats": ["By our own rule, a cell is partly crystallised if its cations' strongest Bragg peak is over half a perfect crystal's. Glassy ones have 0.15 to 0.4 of it, and some lie between.", "The hybrid's gaps of these glasses can miss those of real films by about 2 eV either way. Silica's is 9.9 eV against a measured 8.9 (Afanas'ev and Stesmans, 2000)."], "quench_ps": 14.1, "partly_crystallised": false, "density_g_cm3": 3.017, "optical_permittivity_zz": 3.559, "gap_ev": {"r2scan": 3.486, "hse06": 4.776, "dielectric_dependent_pbe0": 5.859, "dielectric_dependent_pbe0_with_vibrations": 5.558}, "cations": {"Al": {"anions_around": 4.35, "median_bond_angstrom": 1.788}, "Ti": {"anions_around": 5.3, "median_bond_angstrom": 1.928}}, "largest_force_left_ev_angstrom": 0.049, "structure_from_learned_potential": {"lattice_angstrom": [[11.378, 0.0, 0.0], [0.0, 11.378, 0.0], [0.0, 0.0, 11.378]], "sites_fractional": [["O", 0.6666, 0.4795, 0.2765], ["O", 0.1883, 0.2849, 0.9279], ["O", 0.2504, 0.227, 0.498], ["O", 0.1382, 0.9644, 0.2094], ["O", 0.1094, 0.7554, 0.9489], ["Al", 0.8725, 0.0219, 0.9], ["O", 0.7512, 0.7731, 0.6687], ["O", 0.9944, 0.7506, 0.1643], ["O", 0.3523, 0.951, 0.6171], ["Ti", 0.9959, 0.9286, 0.182], ["O", 0.3468, 0.7701, 0.0503], ["Al", 0.3144, 0.5114, 0.1336], ["O", 0.0108, 0.2118, 0.0846], ["O", 0.9281, 0.5373, 0.1498], ["Al", 0.6899, 0.9843, 0.0431], ["O", 0.7645, 0.8629, 0.1351], ["Al", 0.387, 0.8914, 0.7589], ["Ti", 0.3126, 0.6171, 0.3973], ["Al", 0.2576, 0.0766, 0.5707], ["Ti", 0.177, 0.3325, 0.3696], ["Al", 0.7913, 0.6308, 0.6375], ["O", 0.2669, 0.1733, 0.7116], ["O", 0.2451, 0.1121, 0.0549], ["Al", 0.059, 0.8942, 0.9055], ["O", 0.1116, 0.0433, 0.6058], ["O", 0.527, 0.8075, 0.5241], ["O", 0.9266, 0.5801, 0.5759], ["O", 0.9656, 0.8721, 0.3453], ["O", 0.1851, 0.5763, 0.0663], ["O", 0.4616, 0.16, 0.0187], ["O", 0.8546, 0.3452, 0.8694], ["Al", 0.8706, 0.9828, 0.3908], ["O", 0.0696, 0.3749, 0.2568], ["O", 0.3049, 0.3549, 0.1318], ["O", 0.8629, 0.3317, 0.6107], ["O", 0.9039, 0.1153, 0.7764], ["Ti", 0.3196, 0.6014, 0.7035], ["Ti", 0.1995, 0.3074, 0.6306], ["Ti", 0.9847, 0.9694, 0.6473], ["O", 0.6939, 0.4698, 0.9859], ["Ti", 0.5956, 0.4988, 0.1061], ["O", 0.4508, 0.528, 0.0616], ["O", 0.4147, 0.1624, 0.2559], ["O", 0.0848, 0.3757, 0.506], ["O", 0.3284, 0.6314, 0.2319], ["Ti", 0.2642, 0.6992, 0.944], ["O", 0.6402, 0.2174, 0.3634], ["Al", 0.9393, 0.4301, 0.5232], ["Ti", 0.8081, 0.6987, 0.1262], ["O", 0.9479, 0.9047, 0.8012], ["O", 0.2814, 0.5477, 0.8671], ["O", 0.6272, 0.0301, 0.2035], ["O", 0.6662, 0.649, 0.1224], ["Ti", 0.1632, 0.2463, 0.0907], ["Al", 0.9739, 0.7217, 0.3205], ["O", 0.2519, 0.6519, 0.5596], ["Ti", 0.9134, 0.2721, 0.7467], ["Ti", 0.8244, 0.5023, 0.9011], ["Al", 0.543, 0.6547, 0.542], ["O", 0.133, 0.0232, 0.861], ["O", 0.8218, 0.6797, 0.3068], ["O", 0.8696, 0.4542, 0.3855], ["Ti", 0.0779, 0.6677, 0.5706], ["Ti", 0.1391, 0.466, 0.8228], ["O", 0.304, 0.758, 0.791], ["Ti", 0.2404, 0.1308, 0.874], ["O", 0.5474, 0.9323, 0.019], ["O", 0.7389, 0.9411, 0.8964], ["O", 0.6905, 0.5996, 0.5159], ["Ti", 0.6736, 0.8823, 0.7564], ["Al", 0.674, 0.3238, 0.2652], ["O", 0.1121, 0.5808, 0.7195], ["O", 0.0347, 0.8108, 0.6014], ["Al", 0.3779, 0.7852, 0.2127], ["O", 0.8197, 0.3011, 0.2048], ["O", 0.6569, 0.9941, 0.6467], ["O", 0.2853, 0.0138, 0.4213], ["Al", 0.6249, 0.9303, 0.5143], ["Al", 0.9243, 0.4132, 0.2427], ["Ti", 0.4159, 0.0092, 0.0287], ["Al", 0.3954, 0.8973, 0.4681], ["Al", 0.8752, 0.1694, 0.141], ["Al", 0.5463, 0.1105, 0.3175], ["O", 0.7946, 0.1011, 0.0279], ["O", 0.7761, 0.5495, 0.765], ["O", 0.2717, 0.4548, 0.3664], ["O", 0.0143, 0.5051, 0.9212], ["Al", 0.7508, 0.5595, 0.3761], ["O", 0.528, 0.8389, 0.781], ["O", 0.8969, 0.058, 0.2526], ["Ti", 0.0299, 0.6171, 0.0454], ["O", 0.7306, 0.9107, 0.4004], ["O", 0.8679, 0.6628, 0.9796], ["O", 0.5645, 0.3345, 0.1536], ["O", 0.457, 0.5873, 0.4354], ["Al", 0.4314, 0.2592, 0.1329], ["O", 0.8873, 0.019, 0.5354], ["O", 0.3573, 0.9983, 0.871], ["O", 0.5315, 0.7886, 0.2502], ["O", 0.971, 0.956, 0.0186], ["Ti", 0.6506, 0.8806, 0.2573], ["O", 0.188, 0.1941, 0.2654], ["O", 0.4687, 0.6085, 0.6708], ["Ti", 0.27, 0.0553, 0.2681], ["O", 0.3662, 0.947, 0.1837], ["O", 0.5177, 0.9964, 0.419], ["O", 0.0709, 0.3325, 0.7374], ["O", 0.077, 0.6509, 0.4066], ["O", 0.3321, 0.7908, 0.3716], ["O", 0.2785, 0.4301, 0.6818]]}, "structure_after_r2scan": {"lattice_angstrom": [[11.426, 0.157, 0.051], [0.157, 11.175, 0.249], [0.051, 0.249, 11.289]], "sites_fractional": [["O", 0.6611, 0.4792, 0.2762], ["O", 0.1878, 0.2907, 0.9142], ["O", 0.2508, 0.231, 0.4916], ["O", 0.1483, 0.9582, 0.2142], ["O", 0.1136, 0.746, 0.9483], ["Al", 0.8707, 0.0238, 0.9007], ["O", 0.7392, 0.7938, 0.63], ["O", 0.0006, 0.745, 0.1688], ["O", 0.3548, 0.9463, 0.6216], ["Ti", 0.0068, 0.9239, 0.1853], ["O", 0.3457, 0.785, 0.0476], ["Al", 0.3059, 0.5042, 0.1677], ["O", 0.0134, 0.2193, 0.0797], ["O", 0.9171, 0.5355, 0.1446], ["Al", 0.6891, 0.9924, 0.0481], ["O", 0.7627, 0.868, 0.1422], ["Al", 0.3935, 0.8827, 0.7637], ["Ti", 0.2954, 0.6305, 0.3989], ["Al", 0.2586, 0.0761, 0.5707], ["Ti", 0.1782, 0.3319, 0.3596], ["Al", 0.7865, 0.6442, 0.6216], ["O", 0.2646, 0.1701, 0.7062], ["O", 0.2424, 0.1077, 0.0415], ["Al", 0.0543, 0.885, 0.9023], ["O", 0.109, 0.0527, 0.5954], ["O", 0.5233, 0.7913, 0.5303], ["O", 0.9231, 0.5936, 0.5607], ["O", 0.9713, 0.8639, 0.3495], ["O", 0.1847, 0.5695, 0.0783], ["O", 0.4666, 0.1557, 0.0202], ["O", 0.8522, 0.3599, 0.87], ["Al", 0.8723, 0.9763, 0.39], ["O", 0.0628, 0.3746, 0.2574], ["O", 0.3052, 0.349, 0.1183], ["O", 0.8612, 0.3455, 0.6108], ["O", 0.9076, 0.1207, 0.7754], ["Ti", 0.3185, 0.5956, 0.7105], ["Ti", 0.1951, 0.3117, 0.6248], ["Ti", 0.9843, 0.9792, 0.6482], ["O", 0.6817, 0.4862, 0.9762], ["Ti", 0.5899, 0.5082, 0.1065], ["O", 0.4392, 0.5399, 0.084], ["O", 0.4153, 0.1649, 0.26], ["O", 0.0891, 0.3863, 0.499], ["O", 0.3124, 0.65, 0.2341], ["Ti", 0.2715, 0.6898, 0.9572], ["O", 0.6363, 0.217, 0.3702], ["Al", 0.9423, 0.4395, 0.5185], ["Ti", 0.8104, 0.7024, 0.128], ["O", 0.9387, 0.903, 0.8034], ["O", 0.2783, 0.5358, 0.8721], ["O", 0.6282, 0.0394, 0.2031], ["O", 0.6699, 0.6531, 0.1218], ["Ti", 0.167, 0.2468, 0.0794], ["Al", 0.979, 0.7111, 0.3267], ["O", 0.2531, 0.6644, 0.569], ["Ti", 0.9105, 0.2831, 0.7487], ["Ti", 0.8192, 0.5191, 0.9026], ["Al", 0.5303, 0.6341, 0.5408], ["O", 0.1378, 0.0052, 0.846], ["O", 0.8265, 0.6755, 0.309], ["O", 0.8659, 0.4488, 0.3834], ["Ti", 0.0816, 0.6713, 0.5818], ["Ti", 0.1417, 0.4521, 0.8347], ["O", 0.3111, 0.7504, 0.8011], ["Ti", 0.2383, 0.1172, 0.8654], ["O", 0.5535, 0.9249, 0.0278], ["O", 0.733, 0.9544, 0.896], ["O", 0.6829, 0.5927, 0.5129], ["Ti", 0.674, 0.8868, 0.7593], ["Al", 0.6715, 0.3216, 0.2647], ["O", 0.1076, 0.5792, 0.7214], ["O", 0.0374, 0.8181, 0.6094], ["Al", 0.3813, 0.79, 0.2136], ["O", 0.8168, 0.298, 0.2037], ["O", 0.6374, 0.9944, 0.6467], ["O", 0.2943, 0.0157, 0.4255], ["Al", 0.6412, 0.8968, 0.5267], ["Al", 0.9173, 0.4087, 0.2407], ["Ti", 0.4214, 0.0042, 0.0269], ["Al", 0.4038, 0.8932, 0.4748], ["Al", 0.8796, 0.1703, 0.1361], ["Al", 0.5473, 0.1098, 0.324], ["O", 0.7975, 0.1062, 0.0259], ["O", 0.7807, 0.5827, 0.7645], ["O", 0.2729, 0.4549, 0.3251], ["O", 0.0185, 0.5009, 0.9282], ["Al", 0.7461, 0.5561, 0.3733], ["O", 0.5358, 0.8303, 0.7924], ["O", 0.9047, 0.0547, 0.2499], ["Ti", 0.032, 0.6133, 0.0472], ["O", 0.7379, 0.8987, 0.4002], ["O", 0.8716, 0.6743, 0.9778], ["O", 0.5658, 0.3363, 0.1493], ["O", 0.4359, 0.5751, 0.4404], ["Al", 0.4361, 0.2586, 0.1292], ["O", 0.8841, 0.0204, 0.5331], ["O", 0.3643, 0.9989, 0.866], ["O", 0.5335, 0.7808, 0.2552], ["O", 0.9763, 0.9551, 0.0186], ["Ti", 0.6438, 0.8836, 0.2644], ["O", 0.1871, 0.1933, 0.2579], ["O", 0.468, 0.5903, 0.6789], ["Ti", 0.2747, 0.055, 0.2711], ["O", 0.3747, 0.952, 0.186], ["O", 0.5304, 0.9785, 0.4148], ["O", 0.0668, 0.3346, 0.7317], ["O", 0.0957, 0.6472, 0.4099], ["O", 0.3342, 0.796, 0.3768], ["O", 0.277, 0.4271, 0.6791]]}, "run_times": ["r²SCAN and HSE06 on the channel's crystal in our DFT code (8 atoms): 44 s on 16 vCPUs (Intel Xeon).", "melt, quench and vibrations of the glass with PET-MAD, 6 runs (110 atoms): 818 to 1,363 s each on 4 vCPUs (Intel Xeon).", "r²SCAN relaxation of the glass in our DFT code, 6 runs (110 atoms): 114 to 442 s each on 16 vCPUs (AMD EPYC, Intel Xeon).", "levels of the glass in our DFT code, once with HSE06 and twice with dielectric-dependent PBE0, 6 runs (110 atoms): 258 to 387 s each on 16 vCPUs (AMD EPYC, Intel Xeon).", "melt and quench of the insulator on the channel with PET-MAD, 10 runs (236 atoms): 749 to 1,516 s each on 16 vCPUs (AMD EPYC, Intel Xeon).", "r²SCAN relaxation of the stack in our DFT code, 10 runs (236 atoms): 211 to 772 s each on 16 vCPUs (AMD EPYC, Intel Xeon)."]}